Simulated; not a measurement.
{"formula": "Ba4Ga2O7", "space_group": "P2_1/c", "property": "point defect", "of": {"defect": "N on O's site", "site": ["O", "2a", 0, 0, 0]}, "method": {"name": "r²SCAN supercell at one k-point, searched from several starting structures in PBEsol, relaxed in VASP, given its energies by single points in our DFT code, corrected for its size, and set against HSE06's band edges", "program": "VASP 6.6.1 for the supercells' structures, with our DFT code for their energies, our DFT code for the band edges and the permittivity, and pydefect 0.10.1 for the correction", "known_error": "Twenty-four acceptors' levels were 0.26 eV from measured ones on average, and mostly too deep; formation energies were 0.5 eV off for Schottky and Frenkel pairs, nearly all in halides, and a like calculation of neutral oxygen vacancies was 0.8 eV off. All those tests but the oxygen vacancies' had VASP's energies for the supercells, and not our DFT code's. The cells weren't relaxed again in our DFT code, which would usually change the energies only slightly. A capture's relaxation and emission peak are more sensitive to that."}, "notes": ["No charge more positive than +3 was calculated, though it may reach one, so a level may be missing, and the formation energy too high. Each charge's spin was chosen at a k-point that splits degenerate levels, and in PBEsol unless another came close there, so a higher one may be the true one. Only the nearest neighbours are listed, so longer bonds may be left out. HSE06 often makes so wide a gap too narrow, by a few tenths of an eV or, in the widest, by over 2 eV, so levels may lie further from one edge or both than is given, and one just inside the true gap may be missed. The edges' error also passes into the formation energies of charged states, and of those with a shallow or localised carrier.", "The remaining notes are on the crystal's structure and ground state.", "The gap in r²SCAN is typically 20 to 30% too narrow, by our tests."], "caution": "Some of these results are doubtful; see the notes after them.", "values": {"host_band_gap_eV": 5.04, "stable_charges": null, "transition_levels": [{"charges": "+3/+2", "above_valence_band_eV": null, "below_conduction_band_eV": null}, {"charges": "+2/+1", "above_valence_band_eV": null, "below_conduction_band_eV": null}, {"charges": "+1/0", "above_valence_band_eV": null, "below_conduction_band_eV": null}, {"charges": "0/-1", "above_valence_band_eV": 2.11, "below_conduction_band_eV": 2.93}], "formation_energy_with_fermi_level_at_valence_band_top_eV": {"+3": null, "+2": null, "+1": null, "0": 1.9, "-1": 4.01}, "formation_energy_with_fermi_level_in_mid_gap_eV": 1.49, "growth_for_these_energies": {"favours_the_defect": "most", "chemical_potentials_from_elements_at_0_K_eV": {"N": -1.03, "O": -3.98}, "in_equilibrium_with": ["N₂ gas at 1000 K and 1 bar", "solid BaO from the Materials Project", "solid GaN from the Materials Project"]}, "unpaired_electrons": {"+3": null, "+2": null, "+1": 0, "0": 1, "-1": 0}, "capture_of_a_carrier": {"charge_before": 0, "captures": "electron", "zero_phonon_line_eV": 2.93, "relaxation_energy_eV": null, "mean_phonon_energy_meV": null, "huang_rhys_factor": null, "classical_barrier_to_nonradiative_capture_eV": null, "emission_peak_if_radiative_eV": null, "emission_width_at_300_K_eV": null}}, "structure": {"cell": {"a": 17.72, "b": 10.683, "c": 7.293, "beta": 98.77}, "sites": [["Ba", "4e", 0.0773, 0.0841, 0.6754], ["Ba", "4e", 0.0964, 0.7144, 0.5066], ["Ba", "4e", 0.2452, 0.2142, 0.9566], ["Ba", "4e", 0.2503, 0.5452, 0.7945], ["Ba", "4e", 0.4043, 0.7365, 0.5486], ["Ba", "4e", 0.4194, 0.1044, 0.6696], ["Ga", "4e", 0.0661, 0.0737, 0.2036], ["Ga", "4e", 0.2652, 0.5599, 0.299], ["Ga", "4e", 0.4106, 0.071, 0.187], ["O", "2a", 0, 0, 0], ["O", "4e", 0.0064, 0.6559, 0.1816], ["O", "4e", 0.1001, 0.5682, 0.8381], ["O", "4e", 0.1418, 0.1848, 0.1793], ["O", "4e", 0.1827, 0.5344, 0.4186], ["O", "4e", 0.2609, 0.0613, 0.6176], ["O", "4e", 0.2842, 0.7196, 0.2319], ["O", "4e", 0.3445, 0.1773, 0.2837], ["O", "4e", 0.3524, 0.0023, 0.9682], ["O", "4e", 0.4254, 0.5638, 0.8481], ["O", "4e", 0.4946, 0.1603, 0.1497]], "relaxed_in": "r²SCAN", "starting_structure": "a measured one from the Crystallography Open Database"}, "ground_state": {"method": "r²SCAN", "program": "our DFT code", "energy_above_hull_meV_per_atom": 0, "magnetic_order": "none"}, "notes_on_the_results": {"notes": ["Charges from +3 to −1 were calculated, in a supercell of 156 atoms whose images lie 12.9 Å apart. There, at one mean-value k-point, away from Γ, VASP relaxed 19 defect structures with PBEsol, and then, with r²SCAN, the best at each charge that the defect held. A relaxation stops, often at its first step in the second functional, once it is predicted to gain under 4 meV more in the first or 8 meV in the second, and that gain is counted. One that runs out of steps may have up to 50 meV left. The size correction (after Kumagai and Oba) uses a static permittivity taken as 22 to 23 by axis. In our DFT code's perturbation theory with r²SCAN a polar vibration is too near zero in frequency to fix the permittivity, and that vibration is taken as real and very soft. Of three sites it is on the one that is lowest at a charge of −1, by 0.48 and 0.57 eV in PBEsol. Its other charges were started only there, and on another site its levels may differ. Of the eleven sites that O has, only three were calculated.", "Aligned by the mean electrostatic potential, HSE06's valence-band top lies 0.75 eV below r²SCAN's, and its conduction-band bottom 0.23 eV above r²SCAN's, whose gap is 4.07 eV with the supercell's settings. Unless it is said below, a deep level stays put while those edges move, so its depth changes by that edge's shift.", "The formation energies and levels are from single points in our DFT code with r²SCAN, at the same k-point, on the structures that VASP relaxed: the perfect cell's and the defect's at charges of +3, +2, +1, 0 and −1. The elements' energies are our DFT code's too, as the chemical potentials are. The structures, the spins, the orbitals that decide which states count and the relaxation that follows a capture are VASP's. So are r²SCAN's own gap and band edges above, and the energy by which the perfect crystal traps a carrier, which therefore compares only roughly with the energies here.", "At a charge of −1, it has 2 Ga at 1.88 Å, where O had 2 Ga at 1.91 Å. At a charge of 0, with one unpaired electron and 75% of the atoms' spin on one N, it has 2 Ga at 1.94 Å, where O had 2 Ga at 1.91 Å. At a charge of +2, with one unpaired electron and 89% of the atoms' spin on one N and one O, it has 1 O at 1.36 Å and 2 Ga at 1.95 to 2.10 Å, where O had 2 Ga at 1.91 Å, and lies 0.5 Å off the site, and one O atom has moved 1.2 Å towards the defect's site. At a charge of +3, with two unpaired electrons and 83% of the atoms' spin on one N and one O, it has 1 O at 1.26 Å and 1 Ga at 2.07 Å, where O had 2 Ga at 1.91 Å (of which 1 Ga is now 2.35 Å away), and lies 0.5 Å off the site, and one O atom has moved 1.3 Å towards the defect's site.", "At a charge of +1 it or the atoms near it can rearrange, but the best such structure that was found misses being stable by 0.47 eV where it comes nearest: it has 1 O at 1.53 Å and 2 Ga at 1.88 to 2.02 Å, where O had 2 Ga at 1.91 Å, and lies 0.5 Å off the site, and one O atom has moved 1.0 Å towards the defect's site.", "At a charge of 0 the defect can capture an electron from the conduction-band bottom, which frees 2.93 eV. The energy that the atoms then give to phonons is too sensitive to the small forces that were left on the initial structure, so it isn't given, and nor is what follows from it. Any error in HSE06's gap passes into these energies. The electron is taken from its band's edge, though by this method it first traps itself in this crystal, by 0.53 eV, which would lower the zero-phonon line by as much.", "The closed shell at a charge of +1 came out unstable beside a stable open one, from whose structure it wasn't started. So a lower form or spin of it may have been missed, and its energy and levels aren't settled.", "These numbers aren't settled, and are only for information. With the Fermi level at the valence-band top, the formation energy came out at 0.70 eV at a charge of +1.", "N₂ and O₂ are taken as no richer than at 1000 K and 1 bar, and all else is at 0 K. With the Fermi level near enough to the valence-band top, or less than 1.03 eV below the conduction-band bottom, its energy is below zero, so it would form until it had pushed the Fermi level back.", "With two or more holes, this defect may have a lower structure than the search found, since the atoms around it can then bond or move in more ways than were tried. So the values that this is likeliest to change aren't given, and the others are for the structures that were found."]}, "run_times": {"this_property": ["Our DFT code, r²SCAN single point, 6 runs: from 63 s (78 atoms, 12 k-points) to 5.0 min (156 atoms, 1 k-point, spin-polarised, charged cell) on 4 vCPUs (Intel Xeon), summing to 17 min.", "Our DFT code, r²SCAN single point (156 atoms, 1 k-point, spin-polarised): 1.7 min on 16 vCPUs (Intel Xeon).", "Our DFT code, HSE06 single point with band energies (78 atoms, 4 k-points, bands at 1 k-point): 11 min on 32 vCPUs (AMD EPYC).", "Our DFT code, r²SCAN single point with band energies (78 atoms, 16 k-points, bands at 4 k-points): 1.9 min on 16 vCPUs (Intel Xeon).", "Our DFT code, r²SCAN DFPT Γ-point phonons, permittivity and Born charges with their ground state (78 atoms, 12 k-points, further k-points of its own for the field's response): 18 min on 16 vCPUs (AMD EPYC).", "pydefect, finite-size charge corrections, 22 runs: 2 to 4 s each on 4 vCPUs, summing to 65 s.", "Its runs, timed or not, include those on the perfect crystal, and any on an element, but not those behind its hull of competing phases."]}}